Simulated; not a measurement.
{"formula": "Y2NbPt4Ge3", "space_group": "P-4m2", "property": "plasma frequency and Fermi velocity", "method": {"name": "r²SCAN", "program": "The DFT code and BoltzTraP2 26.3.1", "known_error": "In our tests on 28 metals, its plasma frequencies missed the measured ones by 13% in the median and were mostly too high, most of all in the magnets Fe and FeSn, at 1.7 and 2.6 times the measured."}, "notes": ["BoltzTraP2 interpolated the bands from 276 irreducible k-points. The sums over the Fermi surface are at 300 K, without spin–orbit coupling. The plasma frequency is Drude's, unscreened. All electrons are taken to have one mean free path λ, which isn't calculated. Correlations that make electrons heavier are left out."], "structure": {"cell": {"a": 4.154, "c": 10.839}, "sites": [["Y", "2g", 0, 0.5, 0.2673], ["Nb", "1a", 0, 0, 0], ["Pt", "1c", 0.5, 0.5, 0.5], ["Pt", "1d", 0, 0, 0.5], ["Pt", "2g", 0, 0.5, 0.8595], ["Ge", "1b", 0.5, 0.5, 0], ["Ge", "2g", 0, 0.5, 0.6373]], "relaxed_in": "r²SCAN", "starting_structure": "a calculated one from the Alexandria database"}, "values": {"plasma_frequency_eV": 2.25, "rms_fermi_velocity_1e5_m_per_s": 2.47, "resistivity_times_mean_free_path_1e-16_ohm_m2": 28.2, "lowest_plasma_frequency_eV": 1.84, "highest_plasma_frequency_eV": 2.43, "resistivity_times_mean_free_path_along_best_axis_1e-16_ohm_m2": 24.8, "resistivity_times_mean_free_path_along_worst_axis_1e-16_ohm_m2": 39.0}, "ground_state": {"method": "r²SCAN", "program": "dft", "energy_above_hull_meV_per_atom": 64, "magnetic_order": "none"}, "notes_on_the_results": {"notes": ["The plasma frequency is 2.43 eV in the ab plane and 1.84 along c, with a root mean square of 2.25. On their own k-mesh, these sums have 0.59 states per eV and atom at the Fermi level.", "The resistivity times λ is 24.8 × 10⁻¹⁶ Ω m² in the ab plane and 39.0 along c, with a harmonic mean of 28.2."]}, "run_times": {"this_property": ["r²SCAN single point with band energies (10 atoms, 256 k-points, bands at 50 k-points): 40 s on 4 vCPUs (Intel Xeon).", "r²SCAN single point with band energies, 4 runs (10 atoms, 256 k-points): from 14 s (bands at 126 k-points) to 41 s (bands at 320 k-points) on 16 vCPUs (Intel Xeon), summing to 1.9 min.", "BoltzTraP2, band interpolation and Boltzmann transport, 3 runs (10 atoms, 6 bands): from 3 s (50 irreducible k-points) to 4 s (126 irreducible k-points) on 4 vCPUs (AMD EPYC), summing to 10 s.", "Together these used 33 vCPU-minutes."]}}